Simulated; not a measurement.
{"formula": "MgMn2O4", "space_group": "Imma", "property": "band gap and magnetic moments under pressure", "method": {"name": "r²SCAN+U (U = 1.7 eV on Mn), from cells of slightly less and more volume with the shape and atoms relaxed, at 0 K", "program": "dft", "known_error": "In our tests of r²SCAN on nine mostly stiff crystals without moments, the gap's dE/d ln V was on average 1.0 eV from the measured one and its dE/dP 7 meV per GPa, though a soft crystal's error per GPa can be many times that, and those tests say nothing of a magnet's slopes."}, "notes": ["The remaining notes are on the crystal's structure and ground state.", "In our tests on oxides, the gap in r²SCAN with a U missed measured ones by 0.5 eV on average, and was about as often too wide as too narrow.", "r²SCAN+U can choose the wrong magnetic order, or give one to a crystal that really has none."], "caution": "Some of these results are doubtful; see the notes after them.", "values": {"gap_slope_with_pressure_meV_per_GPa": 2.2, "gap_slope_with_log_volume_eV": -0.36, "least_direct_gap_slope_with_log_volume_eV": -1.17, "log_moment_slope_with_log_volume": 0.3, "hydrostatic_bulk_modulus_GPa": 162}, "measured": ["Measured on MgMn2O4 (tetragonal spinel, I41/amd): bulk modulus 155.1 GPa (high-pressure synchrotron powder XRD).", "Measured on MgMn2O4 (tetragonal spinel, I41/amd): bulk modulus 156 GPa (high-pressure synchrotron powder XRD)."], "structure": {"cell": {"a": 5.894, "b": 5.953, "c": 8.483}, "sites": [["Mg", "4a", 0, 0, 0], ["Mn", "4c", 0.25, 0.25, 0.25], ["Mn", "4e", 0, 0.25, 0.613], ["O", "8h", 0, 0.0331, 0.247], ["O", "8i", 0.2324, 0.25, 0.0286]], "relaxed_in": "r²SCAN+U (U = 1.7 eV on Mn)", "starting_structure": "a calculated one from the Alexandria database"}, "ground_state": {"method": "r²SCAN+U", "program": "dft", "energy_above_hull_meV_per_atom": 28, "band_gap_eV": 0.72, "magnetic_order": "antiferromagnetic"}, "notes_on_the_results": {"notes": ["With 2% less and more volume (steps of 0.02 in ln V), and the shape and atoms relaxed, in the same magnetic order, the pressure changes by +3.39 and −3.09 GPa, which is a bulk modulus of 162 GPa. Each 1% of volume changes a by 0.32%, b by 0.36% and c by 0.32%.", "The r²SCAN+U gap changes by +8 meV when squeezed and by −7 meV when stretched, so dE/d ln V is −0.36 eV and dE/dP is 2.2 meV per GPa.", "The least direct gap changes by +24 meV when squeezed and by −23 meV when stretched, so its dE/d ln V is −1.17 eV and its dE/dP is 7.2 meV per GPa.", "The integral of the spin density's size, which is 1.16 μB per atom, changes by −0.59% when squeezed and by +0.60% when stretched, so d ln m/d ln V is 0.30.", "A slope of under 1 eV in the volume is within the method's error, so even its sign is unsure.", "The remaining notes are on the crystal's structure and ground state.", "The crystal lies 28 meV per atom above another structure of this formula, a measured one (COD 1528844) in space group I4_1/amd."]}, "run_times": {"this_property": ["r²SCAN+U relaxation in a fixed cell, 6 runs (28 atoms, 150 k-points, spin-polarised): from 32 s (3 steps) to 72 s (4 steps) on 16 vCPUs (Intel Xeon), summing to 5.1 min.", "r²SCAN+U single point with band energies, 3 runs (28 atoms, 150 k-points, bands at 49 k-points, spin-polarised): 31 to 39 s each on 16 vCPUs (Intel Xeon), summing to 1.8 min.", "Together these used 1.8 vCPU-hours."]}}